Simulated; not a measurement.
{"formula": "C6H15NO8", "space_group": "P2_1", "property": "electronic permittivity and Born charges", "method": {"name": "HSE06 perturbation theory, with the ions held, on the structure from r²SCAN+rVV10", "program": "dft", "known_error": "In our tests of HSE06 on 19 crystals without moments, the electronic permittivity was typically 2% from the measured one, and at worst 35% too low, but no tested crystal was molecular or hydrogen-bonded."}, "notes": ["The indices and the reflectance, at normal incidence, hold well below the gap and above the vibrations, and the polarisability is by Clausius and Mossotti's relation. A single permittivity is a mean over directions, and the single index and the reflectance follow from the mean electronic permittivity. The principal indices are listed lowest first, and the birefringence is their spread.", "Tensors have x along a and y in the plane of a and b, and a Born tensor is that of the atom at its site's listed position, with a row for each direction of the field. An element's sites are numbered in the structure's order.", "The structure's stability wasn't tested in HSE06.", "The remaining notes are on the crystal's structure and ground state.", "The gap in r²SCAN+rVV10 is typically 20 to 30% too narrow, by our tests."], "values": {"electronic_permittivity": 2.34, "refractive_index": 1.53, "principal_refractive_indices": [1.484, 1.549, 1.558], "birefringence": 0.074, "reflectance_below_the_gap": 0.044, "electronic_polarisability_Å3_per_formula_unit": 17.5, "electronic_permittivity_tensor": [[2.2, 0, 0], [0, 2.43, 0], [0, 0, 2.4]], "born_charges_e": [{"site": "C1", "mean": 0.44, "tensor": [[0.6, 0.2, 0.41], [0.08, 0.21, 0.46], [0.43, 0.3, 0.51]]}, {"site": "C2", "mean": 1.65, "tensor": [[0.62, 0.22, 0.76], [0.56, 1.71, 0.18], [0.62, 0.09, 2.61]]}, {"site": "C3", "mean": 1.57, "tensor": [[0.82, -0.21, -0.8], [-0.19, 1.95, 0.49], [-1.0, 0.14, 1.94]]}, {"site": "C4", "mean": 0.29, "tensor": [[0.53, 0.15, -0.27], [0.11, 0.06, -0.06], [-0.33, 0.04, 0.28]]}, {"site": "C5", "mean": 0.39, "tensor": [[0.59, 0.03, -0.41], [-0.03, -0.05, -0.04], [-0.4, 0.14, 0.63]]}, {"site": "C6", "mean": 0.56, "tensor": [[0.54, -0.17, 0.32], [-0.21, 0.38, -0.32], [0.44, -0.25, 0.75]]}, {"site": "H1", "mean": 0.7, "tensor": [[1.19, -0.48, -0.27], [-0.48, 0.61, 0.2], [-0.21, 0.14, 0.3]]}, {"site": "H2", "mean": 0.58, "tensor": [[0.75, -0.12, 0.44], [-0.07, 0.34, -0.02], [0.52, -0.11, 0.63]]}, {"site": "H3", "mean": 0.04, "tensor": [[0.1, -0.06, -0.01], [-0.06, 0.06, -0.07], [0.01, 0, -0.06]]}, {"site": "H4", "mean": 0.51, "tensor": [[0.23, -0.1, -0.06], [-0.13, 0.66, 0.35], [-0.06, 0.43, 0.64]]}, {"site": "H5", "mean": 0.47, "tensor": [[0.25, 0, 0.03], [-0.04, 0.74, -0.21], [0.07, -0.33, 0.42]]}, {"site": "H6", "mean": 0.61, "tensor": [[0.32, 0.02, -0.1], [0.05, 0.48, 0.3], [-0.11, 0.45, 1.04]]}, {"site": "H7", "mean": 0.64, "tensor": [[0.36, 0.01, -0.03], [0.01, 0.28, -0.02], [-0.16, -0.11, 1.28]]}, {"site": "H8", "mean": 0.64, "tensor": [[0.3, 0.01, -0.02], [0.1, 1.22, -0.34], [-0.07, -0.37, 0.41]]}, {"site": "H9", "mean": 0.08, "tensor": [[0.13, -0.05, 0.02], [-0.08, 0.07, -0.02], [-0.01, -0.02, 0.04]]}, {"site": "H10", "mean": 1.04, "tensor": [[0.41, 0.32, -0.03], [0.43, 2.49, -0.4], [0.09, 0.21, 0.23]]}, {"site": "H11", "mean": 0.06, "tensor": [[0.09, 0, -0.02], [0.06, -0.01, -0.01], [0.02, -0.04, 0.09]]}, {"site": "H12", "mean": 0.0, "tensor": [[0.05, -0.02, 0.06], [-0.04, 0.06, -0.02], [-0.01, -0.05, -0.12]]}, {"site": "H13", "mean": 0.05, "tensor": [[0, -0.03, -0.06], [-0.03, 0.1, 0.08], [-0.02, 0.06, 0.06]]}, {"site": "H14", "mean": -0.01, "tensor": [[-0.1, -0.01, 0.07], [0.01, 0.08, 0.05], [-0.03, 0.06, 0]]}, {"site": "H15", "mean": 0.63, "tensor": [[1.04, 0.32, 0.12], [0.23, 0.54, 0.04], [0.05, 0.03, 0.29]]}, {"site": "O1", "mean": -1.17, "tensor": [[-1.34, -0.34, -0.23], [-0.32, -1.2, -0.22], [-0.17, -0.34, -0.97]]}, {"site": "O2", "mean": -1.37, "tensor": [[-0.85, 0, -0.57], [-0.12, -1.18, 0.24], [-0.41, 0.49, -2.07]]}, {"site": "O3", "mean": -1.12, "tensor": [[-0.81, 0.04, -0.2], [0.07, -1.17, 0.25], [-0.27, 0.1, -1.38]]}, {"site": "O4", "mean": -1.24, "tensor": [[-0.91, -0.19, 0.55], [0, -1.01, -0.19], [0.73, 0.14, -1.79]]}, {"site": "O5", "mean": -1.3, "tensor": [[-1.41, 0.07, 0.06], [0.02, -1.29, 0.1], [0.17, 0.14, -1.21]]}, {"site": "O6", "mean": -1.6, "tensor": [[-0.8, -0.5, -0.37], [-0.56, -2.19, -0.23], [-0.44, -0.69, -1.82]]}, {"site": "O7", "mean": -1.43, "tensor": [[-0.69, 0.23, 0.33], [0.02, -2.51, -0.28], [0.27, -0.69, -1.08]]}, {"site": "O8", "mean": -1.01, "tensor": [[-1.32, 0.15, 0.32], [0.08, -0.76, 0], [0.33, 0.01, -0.93]]}, {"site": "N", "mean": -0.7, "tensor": [[-0.69, 0.04, 0], [0.02, -0.67, -0.01], [-0.06, 0.01, -0.73]]}]}, "structure": {"cell": {"a": 7.382, "b": 7.473, "c": 8.617, "beta": 92.51}, "sites": [["C", "2a", 0.1552, 0, 0.3379], ["C", "2a", 0.2048, 0.1892, 0.2868], ["C", "2a", 0.2917, 0.71, 0.4223], ["C", "2a", 0.2959, 0.6433, 0.9377], ["C", "2a", 0.334, 0.9024, 0.3793], ["C", "2a", 0.3259, 0.8352, 0.8891], ["H", "2a", 0.0552, 0.3545, 0.7391], ["H", "2a", 0.0133, 0.6359, 0.9548], ["H", "2a", 0.0755, 0.0111, 0.4417], ["H", "2a", 0.1252, 0.7165, 0.1127], ["H", "2a", 0.1277, 0.4953, 0.0768], ["H", "2a", 0.1889, 0.8223, 0.6884], ["H", "2a", 0.2457, 0.2467, 0.582], ["H", "2a", 0.2243, 0.116, 0.7263], ["H", "2a", 0.2849, 0.5557, 0.837], ["H", "2a", 0.3145, 0.4579, 0.3576], ["H", "2a", 0.3257, 0.9233, 0.9901], ["H", "2a", 0.3964, 0.9658, 0.4838], ["H", "2a", 0.4107, 0.6004, 0.0122], ["H", "2a", 0.4601, 0.8414, 0.8395], ["H", "2a", 0.4488, 0.3438, 0.7339], ["O", "2a", 0.0552, 0.9098, 0.2187], ["O", "2a", 0.1746, 0.2408, 0.1516], ["O", "2a", 0.189, 0.9002, 0.7809], ["O", "2a", 0.2081, 0.6739, 0.539], ["O", "2a", 0.2355, 0.2433, 0.6962], ["O", "2a", 0.2807, 0.283, 0.3958], ["O", "2a", 0.3485, 0.5922, 0.3251], ["O", "2a", 0.442, 0.9179, 0.2506], ["N", "2a", 0.1291, 0.6203, 0.0266]], "relaxed_in": "r²SCAN+rVV10", "starting_structure": "a measured one from the Crystallography Open Database"}, "ground_state": {"method": "r²SCAN+rVV10", "program": "dft", "energy_above_hull_meV_per_atom": 132, "magnetic_order": "none"}, "notes_on_the_results": {"notes": ["The remaining notes are on the crystal's structure and ground state.", "Its volume ends 5% smaller than in the measured structure from which it began. The calculation leaves out thermal and zero-point expansion."]}, "run_times": {"this_property": ["HSE06 single point (60 atoms, 8 k-points): 72 s on 16 vCPUs (Intel Xeon).", "HSE06 DFPT permittivity and Born charges with their ground state (60 atoms, 8 k-points, further k-points of its own for the field's response): 3.0 min on 16 vCPUs (Intel Xeon).", "Together these used 67 vCPU-minutes."]}}